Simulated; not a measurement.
{"formula": "C2H8N2O3", "space_group": "Pna2_1", "property": "band gap", "method": {"name": "HSE06, without phonons or spin–orbit coupling, but for the values that name the coupling", "program": "dft", "known_error": "In our tests on crystals of molecules or rare-gas atoms, HSE06's gap was 2 to 4.6 eV narrower than our G₀W₀'s and 3.8 narrower than one measured band gap, though 0.3 above one edge of absorption."}, "notes": ["The nitrate ion also absorbs light near 4.1 eV, by an excitation within the ion, which a band gap leaves out (in water at 303 nm: Holliman et al., 2017, Sci. Rep. 7, 11105).", "Coordinates of k are in the reciprocal axes of the conventional cell."], "structure": {"cell": {"a": 9.846, "b": 9.481, "c": 5.444}, "sites": [["C", "4a", 0.1827, 0.0572, 0], ["C", "4a", 0.2035, 0.925, 0.3889], ["H", "4a", 0.0951, -0.0042, 0.9418], ["H", "4a", 0.1222, 0.8511, 0.3464], ["H", "4a", 0.1405, 0.5201, 0.6942], ["H", "4a", 0.151, 0.148, 0.1079], ["H", "4a", 0.163, 0.0195, 0.4747], ["H", "4a", 0.2031, 0.3774, 0.5618], ["H", "4a", 0.2209, 0.3767, 1.0078], ["H", "4a", 0.2411, 0.0919, 0.8416], ["O", "4a", 0.0187, 0.3994, 0.2869], ["O", "4a", 0.0493, 0.235, 0.5598], ["O", "4a", 0.1523, 0.7265, 0.9104], ["N", "4a", 0.0285, 0.6982, 0.9201], ["N", "4a", 0.2303, 0.4671, 0.6558]], "relaxed_in": "r²SCAN+rVV10", "starting_structure": "a measured one from the Crystallography Open Database"}, "values": {"band_gap_eV": 5.65, "gap_type": "indirect", "valence_top_at": "Γ", "conduction_bottom_at": "zone-boundary point k = (0, 0.5, 0.5)", "least_direct_gap_eV": 5.68, "least_direct_gap_at": "zone-boundary point k = (0, 0.5, 0.5)", "band_gap_with_spin_orbit_eV": 5.65}, "ground_state": {"method": "r²SCAN+rVV10", "program": "dft", "energy_above_hull_meV_per_atom": 397, "band_gap_eV": 4.13, "magnetic_order": "none"}, "notes_on_the_results": {"notes": ["Spin–orbit coupling doesn't change the gap in r²SCAN on this structure, and so is taken not to change HSE06's.", "The remaining notes are on the crystal's structure and ground state.", "Its volume ends 9% smaller than in the measured structure from which it began. The calculation leaves out thermal and zero-point expansion."]}, "run_times": {"this_property": ["HSE06 single point with band energies (60 atoms, 12 k-points, bands at 5 k-points): 68 s on 16 vCPUs (Intel Xeon).", "r²SCAN single point (60 atoms, 24 k-points): 40 s on 4 vCPUs (Intel Xeon).", "r²SCAN single point (60 atoms, 90 k-points): 10 s on 16 vCPUs (AMD EPYC).", "r²SCAN single point with band energies, 2 runs (60 atoms, 24 k-points): 9 s (bands at 23 k-points) and 13 s (bands at 59 k-points) on 16 vCPUs (AMD EPYC).", "r²SCAN+SOC single point with band energies (60 atoms, 24 k-points, with a search for the band edges over many further k-points): 68 s on 16 vCPUs (AMD EPYC).", "Together these used 47 vCPU-minutes.", "Of these, the runs added for a study of the band edges with spin–orbit coupling (methods run: r²SCAN, r²SCAN+SOC) used 29 vCPU-minutes.", "A calculation may also rest on runs that weren't added for it."]}}